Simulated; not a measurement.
{"formula": "LiSrInF6", "space_group": "P312", "property": "refractive index and optical absorption", "method": {"name": "r²SCAN by independent particles, moved to HSE06's gap, without excitons, local fields, phonons or spin–orbit coupling", "program": "dft", "known_error": "In our tests on 54 crystals with direct gaps over 1.2 eV, it missed the refractive index measured below the gap by 3% on average, while Abbe numbers were about a quarter too high, and absorption near the edge was often only half the measured."}, "notes": ["The onsets rest on HSE06's gap, which is too narrow in such halides, and leave out excitons, which lower a real edge and so take back part of that error. In our tests on five, that gap lay from 1.5 eV under the measured edge of absorption to 0.3 above it.", "The remaining notes are on the crystal's structure and ground state.", "The gap of a halide in r²SCAN is typically 25 to 35% too narrow, by our tests."], "values": {"refractive_index_at_long_wavelengths": 1.43, "electronic_permittivity": 2.05, "refractive_index_at_589_nm": 1.44, "birefringence_at_long_wavelengths": 0.005, "birefringence_at_589_nm": 0.005, "abbe_number": 92, "onset_of_direct_absorption_at_1_per_μm_eV": 7.99, "onset_above_band_gap_eV": 0.16, "onset_of_direct_absorption_at_10_per_μm_eV": 8.42, "direct_absorption_at_589_nm_per_μm": 0, "efficiency_of_an_ideal_solar_cell_0.5_μm_thick_by_direct_absorption_percent": 0.0}, "structure": {"cell": {"a": 5.341, "c": 5.288}, "sites": [["Li", "1a", 0, 0, 0], ["Sr", "1d", "1/3", "2/3", 0.5], ["In", "1e", "2/3", "1/3", 0], ["F", "6l", 0.3287, 0.0248, 0.2166]], "relaxed_in": "r²SCAN", "starting_structure": "a calculated one from the Alexandria database"}, "ground_state": {"method": "r²SCAN", "program": "dft", "energy_above_hull_meV_per_atom": 34, "magnetic_order": "none"}, "notes_on_the_results": {"notes": ["Every transition is moved up by 1.37 eV, which makes the least direct gap 7.87 eV, as in HSE06. The band gap in HSE06 is 7.83 eV, and without phonons nothing is absorbed between the two.", "The transition across r²SCAN's least direct gap, at Γ, is weak: its Kane energy 2|p|²/m is 0.74 eV, as a mean over polarisations (1.1 across c and 0.00 along c). That is summed over the 2 transitions within about 0.03 eV of the lowest. The first transition at that point whose mean Kane energy is 1 eV or more lies 0.21 eV higher.", "Some polarisation reaches 1 per μm at 7.92 eV, and at 8.08 eV all of them do, a spread of 0.16 eV. By axis, it is first reached at 7.92 eV across c and 8.08 eV along c.", "Up to 15 eV, the mean ε₂, smoothed by 0.1 eV, has peaks of 1.2 at 9.7 eV, 2.0 at 12.5 eV and 1.9 at 13.5 eV."]}, "run_times": {"this_property": ["HSE06 single point with band energies (9 atoms, 4×4×4 k-mesh, bands at 2 k-points): 14 s on 16 vCPUs (AMD EPYC).", "r²SCAN single point with independent-particle optics (9 atoms, 150 k-points, 70 bands, k·p interpolation between the k-points): 56 s on 4 vCPUs (Intel Xeon).", "r²SCAN single point with independent-particle optics (9 atoms, 150 k-points, 1 k-point for the optics, 25 empty bands): 21 s on 4 vCPUs (Intel Xeon).", "Together these used 8.9 vCPU-minutes."]}}